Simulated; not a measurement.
{"formula": "FeCr4F12", "space_group": "Immm", "property": "electric field gradients and quadrupole couplings", "method": {"name": "r²SCAN+U (U = 2.5 eV on Fe and 1 eV on Cr)", "program": "dft", "known_error": "In our tests on 74 crystals, none a known magnet or with a U, 83 quadrupole couplings lay typically 10% from the measured ones, but small ones can be far off, and in four salts with nearly degenerate d orbitals Fe's Mössbauer splittings were mostly 1.6 to 3 times too large."}, "notes": ["The gradients are for atoms at rest. Vzz is the tensor's principal value of largest size. A coupling is the size of eQVzz/h, for the isotope's tabulated quadrupole moment Q (Stone, IAEA, INDC(NDS)-0833, 2021). A site's number counts its element's sites in the structure's order.", "The gradients are those of the magnetic state, whose order, uneven filling of the orbitals or slight distortion can give a site a gradient or an asymmetry that the structure's symmetry forbids. Where it makes a site's atoms differ, the largest is given. An NQR line leaves out the hyperfine field of that order, which would split it.", "The remaining notes are on the crystal's structure and ground state.", "r²SCAN+U can choose the wrong magnetic order, or give one to a crystal that really has none."], "caution": "Some of these results are doubtful; see the notes after them.", "structure": {"cell": {"a": 7.339, "b": 7.767, "c": 7.851}, "sites": [["Fe", "2a", 0, 0, 0], ["Cr", "8k", 0.25, 0.25, 0.25], ["F", "8l", 0, 0.3047, 0.3002], ["F", "8m", 0.1803, 0, 0.238], ["F", "8n", 0.1816, 0.2247, 0]], "relaxed_in": "r²SCAN+U (U = 2.5 eV on Fe and 1 eV on Cr)", "starting_structure": "a calculated one from the Alexandria database"}, "values": {"sites": {"Fe": {"Vzz_1e21_V_per_m2": 21.1, "asymmetry": 0.16}, "Cr": {"Vzz_1e21_V_per_m2": 3.03, "asymmetry": 0.31, "Vzz_axis": "towards a neighbouring F", "isotope": "53Cr", "quadrupole_coupling_size_MHz": 11.0, "highest_NQR_line_MHz": 5.58}, "F1": {"Vzz_1e21_V_per_m2": 11.3, "asymmetry": 0.17}, "F2": {"Vzz_1e21_V_per_m2": 8.88, "asymmetry": 0.87}, "F3": {"Vzz_1e21_V_per_m2": -8.54, "asymmetry": 0.89}}}, "ground_state": {"method": "r²SCAN+U", "program": "dft", "energy_above_hull_meV_per_atom": 96, "magnetic_order": "antiferromagnetic", "kind_of_order_is_decided_in_this_method": false}, "notes_on_the_results": {"notes": ["By Löwdin's projections, Cr's d orbitals hold 4.17 electrons, and dxy + dx²−y² − (dxz + dyz)/2 − dz² is +0.31, with z along the axis of Vzz. These counts move charge from anions to cations, so they compare only between sites with like neighbours, and to about 0.03 electron. A positive imbalance makes Vzz more positive, but uneven p orbitals, which aren't counted, often outweigh it.", "At Fe, F1, F2 and F3, a coarser mesh of k-points may change the gradient by up to a quarter, or by 0.04 × 10²¹ V/m² where it is small.", "Where the asymmetry is near 1, Vzz's sign and axis say little.", "The remaining notes are on the crystal's structure and ground state.", "The lowest calculated mixture of competing phases rests on the fitted energy of Fe, with which that metal's compounds are usually off by 0.1 eV for each of its atoms, and seldom by over 0.3. Alloys and other metal-rich compounds of Fe are left out in r²SCAN+U, and one of them might lower the mixture.", "The magnetic order is undecided, since the lowest states are too close to rank with confidence.", "The electrons with a U may settle in several states, and this is the lowest that a search found in this cell.", "The ground state's Fermi level lies about 0.6 eV above a gap of about 1.6 eV, with 4 electrons between them for every 34 atoms.", "The crystal comes out as a metal with its U, which suits insulators: a U favours moments, and an order of charges or orbitals that would open a gap can be missed."]}, "run_times": {"this_property": ["r²SCAN+U single point with electric field gradients, 2 runs (34 atoms, spin-polarised): 2.1 min (128 k-points) and 2.9 min (240 k-points) on 16 vCPUs (AMD EPYC).", "r²SCAN+U single point (34 atoms, 250 k-points, spin-polarised): 3.8 min on 16 vCPUs (AMD EPYC).", "Together these used 2.4 vCPU-hours."]}}